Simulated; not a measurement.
{"formula": "GeO2", "space_group": "P4_2/mnm", "property": "point defect", "of": {"defect": "Sb on Ge's site"}, "method": {"name": "r²SCAN supercell at one k-point, searched from several starting structures in PBEsol, relaxed in VASP, given its energies by single points in our DFT code, corrected for its size, and set against HSE06's band edges", "program": "VASP 6.6.1 for the supercells' structures, with our DFT code for their energies, our DFT code for the band edges and the permittivity, and pydefect 0.10.1 for the correction", "known_error": "Twenty donors' levels were 0.15 eV from measured ones on average, but the seven deeper than 0.1 eV were 0.4 off and the worst 1.4; formation energies were 0.5 eV off for Schottky and Frenkel pairs, nearly all in halides, and a like calculation of neutral oxygen vacancies was 0.8 eV off. All those tests but the oxygen vacancies' had VASP's energies for the supercells, and not our DFT code's. The cells weren't relaxed again in our DFT code, which would usually change the energies only slightly."}, "notes": ["Charges from +1 to −1 were calculated, in a supercell of 96 atoms whose images lie 10.5 Å apart. There, at one mean-value k-point, away from Γ, VASP relaxed eight defect structures with PBEsol, and then, with r²SCAN, the best at each charge that the defect held. A relaxation stops, often at its first step in the second functional, once it is predicted to gain under 4 meV more in the first or 8 meV in the second, and that gain is counted. One that runs out of steps may have up to 50 meV left. The size correction (after Kumagai and Oba) uses a static permittivity of 10.4 to 14.1 by axis.", "The remaining notes are on the crystal's structure and ground state.", "The gap in r²SCAN is typically 20 to 30% too narrow, by our tests."], "caution": "Some of these results are doubtful; see the notes after them.", "structure": {"cell": {"a": 4.411, "c": 2.87}, "sites": [["Ge", "2a", 0, 0, 0], ["O", "4f", 0.306, 0.306, 0]], "relaxed_in": "r²SCAN", "starting_structure": "a calculated one from the Materials Project"}, "values": {"host_band_gap_eV": 3.73, "stable_charges": [1, 0], "further_charges_may_be_stable": true, "transition_levels": [{"charges": "+1/0", "above_valence_band_eV": 3.71, "below_conduction_band_eV": 0.02, "kind": "shallow donor"}], "formation_energy_with_fermi_level_at_valence_band_top_eV": {"+1": -1.92, "0": 1.8}, "formation_energy_with_fermi_level_in_mid_gap_eV": -0.05, "growth_for_these_energies": {"favours_the_defect": "most", "chemical_potentials_from_elements_at_0_K_eV": {"Sb": -0.57, "Ge": -1.53}, "in_equilibrium_with": ["solid SbO₂ from the Materials Project"]}}, "ground_state": {"method": "r²SCAN", "program": "our DFT code", "energy_above_hull_meV_per_atom": 0, "magnetic_order": "none"}, "notes_on_the_results": {"notes": ["Aligned by the mean electrostatic potential, HSE06's valence-band top lies 0.93 eV below r²SCAN's, and its conduction-band bottom 0.32 eV above r²SCAN's, whose gap is 2.48 eV with the supercell's settings. Unless it is said below, a deep level stays put while those edges move, so its depth changes by that edge's shift.", "The formation energies and levels are from single points in our DFT code with r²SCAN, at the same k-point, on the structures that VASP relaxed: the perfect cell's and the defect's at a charge of +1. The elements' energies are our DFT code's too, as the chemical potentials are. The structures, the spins, the orbitals that decide which states count and the band masses are VASP's. So are r²SCAN's own gap and band edges above.", "The level (+1/0) is shallow: no deeper state of its electron was found by a search that began in PBEsol, and a hydrogen-like model with a calculated band mass of 0.27 free-electron masses binds it by roughly 0.022 eV.", "At a charge of +1, it has 6 O at 1.95 Å, where Ge had 6 O at 1.88 to 1.91 Å.", "At a charge of −1 the extra electrons spread widely from each of the search's usual starting structures that settled in PBEsol, whose conduction band lies too low. So four distorted starting structures were relaxed again at a k-point where that band lies 0.81 eV higher. None gave a settled structure with those electrons localised in the gap. A DX centre isn't ruled out.", "O₂ is taken as no richer than at 1000 K and 1 bar, and all else is at 0 K. With the Fermi level less than 1.92 eV above the valence-band top its energy is below zero, so it would form until it had pushed the Fermi level back.", "Only the nearest neighbours are listed, so longer bonds may be left out. HSE06 often makes so wide a gap too narrow, by a few tenths of an eV or, in the widest, by over 2 eV, so levels may lie further from one edge or both than is given, and one just inside the true gap may be missed. The edges' error also passes into the formation energies of charged states, and of those with a shallow or localised carrier.", "The remaining notes are on the crystal's structure and ground state.", "The crystal's relaxation began in space group Pnnm with 6 atoms in the primitive cell, and ended within 0.03 Å of the higher symmetry of space group P4_2/mnm."]}, "run_times": {"this_property": ["Our DFT code, r²SCAN single point, 3 runs: from 4 s (6 atoms, 160 k-points) to 43 s (96 atoms, 1 k-point, charged cell) on 4 vCPUs, summing to 86 s.", "Our DFT code, HSE06 single point (6 atoms, 200 k-points): 8 s on 16 vCPUs (AMD EPYC).", "Our DFT code, r²SCAN single point with band energies (6 atoms, 490 k-points, bands at 4 k-points): 6 s on 4 vCPUs (AMD EPYC).", "Our DFT code, r²SCAN DFPT Γ-point phonons, permittivity and Born charges with their ground state (6 atoms, 250 k-points, further k-points of its own for the field's response): 23 s on 4 vCPUs (AMD EPYC).", "pydefect, finite-size charge corrections, 12 runs: 2 to 3 s each on 4 vCPUs (AMD EPYC), summing to 33 s.", "Its runs, timed or not, include those on the perfect crystal, and any on an element, but not those behind its hull of competing phases."]}}